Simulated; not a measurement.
{"formula": "Sc2WMn3", "space_group": "C2/m", "property": "Bader charges", "method": {"name": "r²SCAN, with Bader's analysis of the density", "program": "our DFT code", "known_error": "In our tests on over 100 crystals, our DFT code's and VASP's mean charges of an element differed by 0.01 e in the median, and by about 0.3 e at most, in perchlorates, where our DFT code's match a calculation with all the electrons."}, "notes": ["A Bader charge is not an oxidation state: in a salt it's usually smaller, and in an alloy it also counts how the atoms share the space.", "Our own script averages the atoms' charges, and gives any maximum of the density on a bond between two like atoms of a non-metal or metalloid to those atoms.", "Electrons between the atoms, as in an electride, count as an atom's unless the density has a maximum there.", "The values leave out spin–orbit coupling.", "The remaining notes are on the crystal's structure and ground state.", "r²SCAN can give a metal moments that are too large, or that the real one lacks, and can choose the wrong order.", "r²SCAN's large moments on Mn made several metals' volumes over 5% too large in our tests."], "caution": "The crystal's structure or ground state is in some doubt; see the notes after the results.", "values": {"mean_charges_e": {"Sc": 1.46, "W": -1.29, "Mn": -0.54}, "mean_basin_volumes_Å3": {"Sc": 11.6, "W": 24.8, "Mn": 17.5}}, "structure": {"cell": {"a": 9.075, "b": 5.211, "c": 5.137, "beta": 124.13}, "sites": [["Sc", "4i", 0.3746, 0, 0.6264], ["W", "2a", 0, 0, 0], ["Mn", "2c", 0, 0, 0.5], ["Mn", "4e", 0.25, 0.25, 0]], "relaxed_in": "r²SCAN", "starting_structure": "a calculated one from the Alexandria database"}, "ground_state": {"method": "r²SCAN", "program": "our DFT code", "energy_above_hull_meV_per_atom": 110, "magnetic_order": "antiferromagnetic"}, "notes_on_the_results": {"notes": ["The remaining notes are on the crystal's structure and ground state.", "A non-collinear magnetic order, of which none was calculated, is likely to be lower.", "In its magnetic order, a distortion shifts atoms by up to 0.06 Å, which is averaged out in the structure that is given."]}, "run_times": {"this_property": ["Our DFT code, r²SCAN single point with Bader charges (12 atoms, 500 k-points, spin-polarised): 81 s on 16 vCPUs (AMD EPYC)."]}}